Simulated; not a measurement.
{"subject": "Segregation of Ti in place of Al to the coincidence interface of IrAl(110) with O-terminated α-quartz SiO2(0001)", "series": ["Guests in place of Al at the coincidence interface of IrAl(110) with O-terminated α-quartz SiO2(0001), in which the guest changes", "Ti in place of Al at the interfaces of IrAl (CsCl type), in which the other material or the faces that meet changes"], "method": "Plane-wave PAW r²SCAN, at a cutoff of 570 eV, with no spin–orbit coupling, zero-point energy or entropy. The periodic cell has 228 sites and one guest for every 1.27 nm² of the interface, 8.5 Å from its images. Its size is fixed, and its second interface, whose atoms are held, is 12.9 Å away across the IrAl. The learned potential PET-MAD proposed forms at the interface from 68 starts. r²SCAN relaxed 7 of those forms, mostly the likeliest to be lowest. The perfect crystal, in a cell of 128 sites, was searched likewise. Throughout, the perfect crystal included, the guest replaces one Al atom. It may prefer another sort of site, which isn't compared here. A guest beside a vacancy wasn't tried, and a large one may lie lower there. Nor was it tried on the sites of the SiO2 or inside that, where it may lie lower. Relaxations ran to 0.015 eV/Å, looser than the program's default, on 3 k-points with a Gaussian smearing of 0.25 eV. Each energy is a single point on 19 k-points, at a smearing of 0.15 eV, with a search for lower electronic states, extrapolated to no smearing. In those the program solves a few k-points and interpolates to the rest, which isn't its default, and the search's trials take a coarser mesh. The other cells' meshes are about as dense. The other methods are such single points on r²SCAN's lowest structures, scaled to their own volume of IrAl: PBEsol (510 eV, lengths × 0.9984) and RPBE (510 eV, lengths × 1.0128). Neighbours are an element's atoms up to 1.25 times as far as its nearest. A segregation energy is a form's energy less that of the guest's lowest form in the perfect crystal, so a negative one means that the interface binds it. Whether the guest would dissolve or precipitate isn't tested.", "known_errors": "In our tests on 6 cases at interfaces, twice the area moved the lowest segregation energy by 0.04 eV on average (8% of the mean size, and at most 0.11 eV), and the change in the work of separation by 0.07 eV on average (8% of the mean size, and at most 0.18 eV). Harder searches on other potentials found a form over 0.05 eV lower, in the bulk or at the interface, in none of 20 random cases, and on the faces in 4 of 20. None of those tests had a compound wire or SiO2. Perfect IrAl is barely stable against vacancies, and in r²SCAN slightly unstable. ", "lab_check": "Too few measurements could be compared to pass or fail our segregation energies at interfaces. Against the only one, a loosely measured enthalpy at Al's interface with Al₂O₃, r²SCAN bound the guest too weakly, by 57% of the measured size.", "clean_interface": {"method": "r²SCAN", "surface_cells_of_wire_and_partner": [10, 6], "angle_between_their_shortest_lattice_vectors_deg": 0.0, "wire_strain_percent": 0, "partner_principal_strains_percent": [1.4, -0.6], "wire_thickness_A": 12.9, "partner_thickness_A": 11.5, "wire_atoms_in_a_full_layer": 20, "wire_atoms_added_at_the_interface": 6, "wires_outer_layers": [{"atoms": 6, "spacing_from_the_partners_first_layer_A": 0.51}, {"atoms": 20, "spacing_from_the_partners_first_layer_A": 2.4}], "pairs_across_the_interface": {"Al-O": {"shortest_A": 1.7, "within_2.24_A": {"pairs_per_nm2": 14.2, "mean_A": 1.84}}, "Al-Si": {"shortest_A": 3.0}, "Ir-O": {"shortest_A": 3.05}, "Ir-Si": {"shortest_A": 4.02}}, "work_of_separation_J_m2": 6.38, "parted_face": "The faces keep the interface's own arrangement or number of atoms, so they aren't both perfect.", "work_of_adhesion_against_a_perfect_face_J_m2": 5.23, "work_of_parting_one_layer_within_the_wire_J_m2": 3.75, "bonds_that_the_partners_bare_face_formed_A": {"O-O": [1.61, 1.61, 1.61, 1.61, 1.62, 1.62]}, "partner": "Every layer of it has distorted, by 0.19 to 1.0 Å.", "found_by": "learned potentials' searches over translations and the number of the wire's formula units, with the lowest forms relaxed in r²SCAN. The orientation and termination were chosen, and the interface was kept sharp.", "antisites": "The clean interface already has Ir on sites of the crystal's Al (1.3 to 1.4 Å from the plane). Sites here are named by their atoms in the clean cell. So a guest or vacancy in such an atom's place is really on the other sublattice, and its binding includes that antisite's removal, while the other element in its place restores the crystal's order."}, "doubts": ["Some of these results are doubtful; see the notes after them."], "in_the_perfect_crystal": [{"form": "in place of Al", "r²SCAN": {"site_without_the_guest": {"neighbours": "8 Ir at a mean 2.59 Å and 6 Al at a mean 2.99 Å", "Voronoi_volume_A3": 13.4}, "guest_to_neighbours_A": {"Ir": [2.61, 2.61, 2.61, 2.61, 2.61, 2.61, 2.61, 2.61], "Al": [3.0, 3.0, 3.0, 3.0, 3.0, 3.0]}, "guest_Voronoi_volume_A3": 13.6, "largest_move_of_the_host_A": 0.02, "guest_Bader_charge_e": 1.6}}], "at_the_interface": [{"form": "in place of Al, 0.7 Å from the plane, towards the SiO2 (the tightest site)", "such_places_per_nm2": 0.79, "r²SCAN": {"site_without_the_guest": {"neighbours": "3 O at a mean 1.92 Å", "Voronoi_volume_A3": 12.3}, "guest_to_neighbours_A": {"O": [1.82, 2.06, 2.16]}, "guest_Voronoi_volume_A3": 12.8, "largest_move_of_the_host_A": 0.18, "guest_Bader_charge_e": 1.97, "segregation_energy_eV": -1.14}}, {"form": "in place of Al, 1.1 Å from the plane", "such_places_per_nm2": 0.79, "r²SCAN": {"site_without_the_guest": {"neighbours": "1 O at a mean 1.93 Å and 7 Ir at a mean 2.82 Å", "Voronoi_volume_A3": 15.6}, "guest_to_neighbours_A": {"O": [2.05], "Ir": [2.57, 2.7, 2.71, 2.73, 2.83, 2.9, 3.08], "Al": [2.74, 3.17, 3.27, 3.36, 3.36]}, "guest_Voronoi_volume_A3": 15.6, "largest_move_of_the_host_A": 0.14, "guest_Bader_charge_e": 1.72, "segregation_energy_eV": -1.08}}, {"form": "in place of Al, 1.0 Å from the plane", "such_places_per_nm2": 0.79, "r²SCAN": {"site_without_the_guest": {"neighbours": "1 O at a mean 1.91 Å and 7 Ir at a mean 2.84 Å", "Voronoi_volume_A3": 15.5}, "guest_to_neighbours_A": {"O": [2.01], "Ir": [2.57, 2.6, 2.68, 2.71, 2.97, 2.99, 3.18]}, "guest_Voronoi_volume_A3": 15.6, "largest_move_of_the_host_A": 0.07, "guest_Bader_charge_e": 1.74, "segregation_energy_eV": -0.92}}, {"form": "in place of Al, 1.1 Å from the plane", "such_places_per_nm2": 0.79, "r²SCAN": {"site_without_the_guest": {"neighbours": "1 O at a mean 1.96 Å, 7 Ir at a mean 2.86 Å and 3 Al at a mean 3.00 Å", "Voronoi_volume_A3": 16.0}, "guest_to_neighbours_A": {"O": [2.07], "Ir": [2.56, 2.57, 2.76, 2.82, 2.93, 2.95, 3.16], "Al": [2.71, 3.02, 3.21, 3.35]}, "guest_Voronoi_volume_A3": 15.8, "largest_move_of_the_host_A": 0.07, "guest_Bader_charge_e": 1.73, "segregation_energy_eV": -0.92}}, {"form": "in place of Al, 0.8 Å from the plane", "such_places_per_nm2": 0.79, "r²SCAN": {"site_without_the_guest": {"neighbours": "1 O at a mean 1.89 Å and 6 Ir at a mean 2.76 Å", "Voronoi_volume_A3": 15.9}, "guest_to_neighbours_A": {"O": [2.0], "Ir": [2.55, 2.6, 2.65, 2.76, 2.89, 2.99]}, "guest_Voronoi_volume_A3": 16.1, "largest_move_of_the_host_A": 0.13, "guest_Bader_charge_e": 1.71, "segregation_energy_eV": -0.76}}, {"form": "in place of Al, 0.9 Å from the plane", "such_places_per_nm2": 0.79, "r²SCAN": {"site_without_the_guest": {"neighbours": "1 O at a mean 1.89 Å and 5 Ir at a mean 2.73 Å", "Voronoi_volume_A3": 16.0}, "guest_to_neighbours_A": {"O": [2.0], "Ir": [2.54, 2.56, 2.68, 2.7, 3.02, 3.12]}, "guest_Voronoi_volume_A3": 15.9, "largest_move_of_the_host_A": 0.08, "guest_Bader_charge_e": 1.71, "segregation_energy_eV": -0.59}}, {"form": "in place of Al, 1.6 Å from the plane (the roomiest site)", "such_places_per_nm2": 0.79, "r²SCAN": {"site_without_the_guest": {"neighbours": "6 Ir at a mean 2.60 Å and 5 Al at a mean 3.03 Å", "Voronoi_volume_A3": 17.4}, "guest_to_neighbours_A": {"Ir": [2.51, 2.58, 2.62, 2.64, 2.64, 2.66], "Al": [2.97, 3.01, 3.04, 3.07, 3.09]}, "guest_Voronoi_volume_A3": 17.8, "largest_move_of_the_host_A": 0.07, "guest_Bader_charge_e": 1.57, "segregation_energy_eV": -0.12}}], "lowest_form": {"segregation_energy_eV": {"r²SCAN": -1.14, "PBEsol": -1.04, "RPBE": -1.03}, "agreement": "The methods agree on the sign. In r²SCAN, PBEsol and RPBE the interface binds the guest. They span 0.11 eV, or 10% of the largest."}, "cohesion": {"method": "The cell is parted between its two materials by 13 Å of vacuum, with a dipole correction, and relaxed. The change in the work of separation is the guest's energy on the faces less that in its lowest form at the interface (Rice and Wang's measure), so a positive one strengthens it and a negative one embrittles it. This is ideal brittle parting, with no plasticity, and it matters only as far as the guest gathers there. r²SCAN relaxed 4 of the potential's forms on the faces. The two materials stay joined at the cell's second interface.", "lab_check": "This sort missed its lab check, of the sign of a guest's effect on adhesion. With the guest in the lowest form that counted on either face, r²SCAN (in some cases r²SCAN+rVV10) had the right sign in 12 of 13 cases where it lowers a measured adhesion, and in 6 of 11 where it raises one (3 of 11 before we found values on oxides' faces unsound, and stopped counting them). With the guest kept on the wire's face those were 9 of 13 and 9 of 11. Most of the measurements are loose, and a bare face can be far more reactive than a real one.", "doubts": ["The bare oxygen-rich face is far more reactive than a real one, and the lowest way of pairing its oxygens wasn't searched for.", "Some of these results are doubtful; see the notes after them."], "with_the_guest_on_the_face_of_the_wire": {"form": "in place of Al, 2.0 Å beneath the outermost plane of the face of IrAl, though open to the vacuum", "r²SCAN": {"site_without_the_guest": {"neighbours": "7 Ir at a mean 2.68 Å and 4 Al at a mean 3.01 Å", "Voronoi_volume_A3": 19.8}, "guest_to_neighbours_A": {"Ir": [2.58, 2.61, 2.63, 2.65, 2.7, 2.77, 2.83], "Al": [2.87, 3.07, 3.12, 3.22]}, "largest_move_of_the_host_A": 0.15, "guest_Bader_charge_e": 1.57, "change_in_work_function_eV": 0.0, "segregation_energy_eV": -0.6}, "change_in_work_of_separation_eV_per_guest": {"r²SCAN": 0.54, "PBEsol": 0.51, "RPBE": 0.51}, "at_this_coverage": {"r²SCAN": {"J_m2": 0.07, "percent_of_the_clean_work": 1.1}}, "agreement": "The methods agree on the sign. In r²SCAN, PBEsol and RPBE it raises the work of this parting, which may not be the easiest. They span 0.03 eV, or 6% of the largest."}, "with_the_guest_on_the_face_of_the_other_material": "No value is given. That parting may be the easier one.", "notes_on_the_results": {"doubts": ["The clean IrAl parts more easily within itself, so this isn't where the joint would break, and its own atoms may also gain by staying on the other face.", "So its faces are metastable, and the value of a guest that disturbs them is unsure by up to about 1.8 eV."]}}, "structure": {"about": "The lowest form at the interface, relaxed in r²SCAN, in Å, from the guest outwards. The interface is normal to z.", "cell": [[0.0, 8.467, 0.0], [-14.968, 0.0, 0.0], [-0.551, -0.964, 24.381]], "atoms": "Ti 0.00 0.00 0.00; O 1.36 0.32 1.17; O 0.12 -2.04 0.25; O -1.15 1.54 0.98; Ir -0.31 1.62 -1.95; Ir 1.33 -0.44 -2.28; Ir -1.72 -0.71 -2.20; Al 0.13 -2.61 -1.53; O -1.08 -1.69 2.44; Al -1.09 3.03 -0.02; Si 2.39 1.49 1.58; Si -0.25 -2.84 1.65; Si -2.40 1.30 2.03; Al -3.43 -0.38 -0.23; Al 2.83 1.56 -1.65; O 2.98 2.11 0.17; O -3.40 0.26 1.36; O -1.69 0.74 3.36; O 1.58 2.70 2.26; Ir -2.98 1.63 -1.90; Si -1.09 -0.71 3.74; O 1.00 -3.25 2.62; O -3.72 -2.18 0.27; Al -0.18 -0.52 -4.29; Ir 2.85 -2.60 -1.97; O 0.40 -0.49 4.29; O -0.99 -4.18 1.19; O 3.52 0.95 2.60; Ir 1.33 3.67 -2.26; Al -3.38 -2.74 -1.51; O -3.17 2.68 2.34; Ir 1.31 1.60 -4.33; Ir -1.69 3.96 -2.25; Ir 4.34 -0.46 -2.25; O 4.17 -1.51 2.16; Ir -1.67 1.59 -4.39; Al 3.20 3.91 -0.28; Al 2.85 -0.49 -4.33; Ir 1.36 -2.63 -4.31; Ir -4.64 -0.54 -2.36; Si 4.04 -0.41 3.33; Ir -1.67 -2.62 -4.35; Si 1.52 3.87 3.38; Al -3.14 -0.53 -4.33; O 2.98 -0.91 4.45; O -2.09 -1.28 4.87; Si 1.62 -0.75 5.31; Si -4.69 -2.69 1.52; O -3.76 -3.24 2.72; O 3.91 -3.94 1.16; O 0.50 3.38 4.54; Al -0.17 3.73 -4.29; Si 4.94 -2.78 1.54; O -4.44 -0.18 4.13; O -5.55 -1.44 2.07; Al 6.07 -0.53 -0.25; O 5.73 -2.25 0.18; Si -3.37 3.85 3.45; Ir 4.36 3.64 -2.40; Al 2.80 3.70 -4.32; Ir -4.65 3.68 -2.28; Ir 4.34 1.60 -4.40; O -1.98 -4.38 4.23; Si -3.53 -0.73 5.35; Si -0.90 3.59 5.30; Al 5.87 1.64 -2.20; Al -6.10 1.43 -1.69; Al -3.15 3.73 -4.33; Al 5.67 -2.76 -1.69; Ir -4.62 1.60 -4.37; O 1.73 0.49 6.33; O -1.40 2.24 6.04; Al -0.14 1.59 -6.40; Ir 1.34 -0.53 -6.45; O 1.29 -2.09 6.15; O 2.96 -4.36 4.03; Si -5.79 -0.40 3.28; Ir 4.33 -2.63 -4.35; O -6.40 1.96 0.17; Ir -1.65 -0.52 -6.47; O 6.60 0.39 1.09; O 5.47 -0.18 4.03; O -6.27 1.01 2.64; Al -0.16 -2.63 -6.37; Ir -4.67 -2.64 -4.37; O -5.72 -3.81 1.03; Al -6.19 -2.59 -2.22; O 3.64 2.13 5.69; Al -6.13 3.69 -0.30; Al 2.82 1.60 -6.41; O -4.49 3.42 4.51; Al 5.80 -0.52 -4.32; O -3.33 0.46 6.43; Al -3.16 1.60 -6.42; O 6.08 -3.25 2.60; Si 4.10 3.53 5.04; Al 2.83 -2.64 -6.40; O -0.76 -3.74 6.43; Al -6.15 -0.50 -4.37; Ir 1.33 3.72 -6.45; Si -7.30 1.50 1.49; Al -3.14 -2.64 -6.41; Ir -1.65 3.71 -6.46; Si 2.78 1.56 6.93; O -4.26 -1.98 6.02; O 5.47 3.25 4.23; Si -2.39 1.57 7.12; Si 0.21 -2.70 7.19; Ir 7.30 -0.52 -2.34; O 6.92 2.82 2.03; Ir 4.33 -0.53 -6.48; Ir -4.65 -0.53 -6.47; O -0.77 -1.56 7.81; O -6.96 -0.95 4.25; Al 5.85 3.72 -4.40; Si 6.61 3.84 3.25; Si 6.61 -0.76 5.02; O 1.99 2.78 7.61; Al -6.14 3.70 -4.30; O -1.50 0.87 8.28; O 4.29 -3.85 6.21; Ir 7.32 3.76 -2.31; Al -0.16 -0.51 -8.58; Ir 4.32 3.71 -6.48; Si -5.95 3.54 5.18; O 6.21 -2.20 5.63; Ir 7.33 1.60 -4.39; Ir 1.35 1.59 -8.53; Ir -4.65 3.72 -6.47; O -6.39 2.08 5.71; Al 5.82 1.59 -6.44; Ir -1.66 1.60 -8.53; O 4.49 -1.51 7.46; O 3.72 0.86 8.04; O -3.37 2.67 7.80; Ir 7.31 -2.63 -4.41; Al -6.13 1.60 -6.43; Ir 1.33 -2.63 -8.53; Si -1.06 -0.50 8.96; Al 2.84 -0.51 -8.59; Ir -1.64 -2.64 -8.52; Al 5.81 -2.64 -6.45; Si 5.29 -2.75 6.84; O 0.94 -3.45 8.40; Al -3.15 -0.52 -8.57; Si -5.10 -2.74 7.15; O -7.00 -4.36 4.09; O 6.78 0.27 6.26; Al -6.15 -2.64 -6.43; Al -0.14 3.72 -8.56; Si 3.88 -0.62 8.66; O 2.50 -1.25 9.15; O -5.91 -3.94 6.47; Si 1.36 3.54 8.88; Ir 4.33 1.60 -8.56; O -4.05 -3.30 8.26; Al 2.82 3.71 -8.60; Ir 7.31 -0.52 -6.48; Ir -4.65 1.60 -8.54; O 0.13 2.70 9.47; Al -3.15 3.72 -8.58; Ir 4.33 -2.65 -8.56; O 0.19 -0.55 10.06; Ir -4.66 -2.64 -8.54; O -6.10 -1.72 7.88; Si -7.31 1.46 6.89; O -6.36 0.89 8.08; Si -3.58 3.79 8.94; O -2.18 -0.95 10.08; O 6.70 2.58 7.51; Al 5.81 -0.52 -8.60; Ir 7.33 3.70 -6.49; Al -6.15 -0.52 -8.59; O 6.15 -3.42 8.02; Ir 1.33 -0.49 -10.64; Al -0.17 1.61 -10.61; Ir -1.66 -0.52 -10.65; Si -6.17 -0.48 8.91; O -4.79 -0.38 9.79; Al 1.91 -1.29 10.77; Al -0.14 -2.65 -10.69; O -2.22 -4.52 9.82; Al 5.83 3.71 -8.60; O 2.38 3.71 10.15; O 4.83 -0.54 9.99; Al -6.16 3.72 -8.59; Al -3.14 1.58 -10.64; Al 2.85 1.56 -10.75; Al -0.97 2.95 10.80; O 5.12 3.10 9.57; Al 2.82 -2.63 -10.62; Ir 1.35 3.70 -10.65; Ir -1.64 3.73 -10.60; Si 6.36 3.60 8.71; Ir 7.32 1.58 -8.56; Al -3.15 -2.63 -10.61; Ir 4.35 -0.53 -10.66; Ir 7.31 -2.63 -8.56; O -4.69 3.33 10.08; Ir -4.65 -0.51 -10.63; Al -0.80 -1.49 11.50; Al -3.76 -1.32 10.96; Ir 0.65 0.80 11.75; Ir -2.17 0.88 11.78; Al 2.30 2.63 11.57; Ir 4.33 3.70 -10.68; Ir -4.66 3.71 -10.64; Ir 0.85 -3.40 11.76; Al 5.85 1.59 -10.70; Ir 3.89 0.70 11.69; Al -6.14 1.60 -10.66; O -7.35 -0.73 9.99; Ir -2.27 -3.48 11.76; Al -3.73 2.79 11.62; Al 5.83 -2.65 -10.76; Al -6.14 -2.66 -10.67; Al 5.31 -1.57 11.38; Ir 3.62 -3.40 11.74; Al 5.22 2.85 11.31; O -7.35 3.78 9.75; Ir -5.17 0.75 11.76; Ir 7.32 -0.54 -10.69; Al -6.46 2.84 10.97; Ir -5.12 -3.36 11.76; Al -6.74 -1.44 11.53; Ir 7.31 3.71 -10.66; Ir 6.89 0.88 11.73; Ir 6.88 -3.54 11.69"}, "notes_on_the_results": {"doubts": ["In r²SCAN, at the interface, the cell without the guest is magnetic, which may be an artefact."]}, "run_times": ["relaxations with the learned potential PET-MAD, which propose the guest's sites, 3 runs (128 to 228 atoms): 35 to 724 s each on 16 vCPUs (AMD EPYC, Intel Xeon).", "r²SCAN relaxation, 2 runs (128 atoms): 139 to 150 s each on 8 vCPUs (AMD EPYC).", "r²SCAN single point, with a search for lower electronic states, in the DFT code (128 atoms): 34 s on one H200.", "r²SCAN single point, with a search for lower electronic states, in the DFT code (128 atoms): 241 s on 16 vCPUs (AMD EPYC).", "PBEsol stresses of the perfect crystal, for its lattice, in the DFT code (2 atoms): 8 s on 16 vCPUs (AMD EPYC).", "PBEsol single point, with a search for lower electronic states, in the DFT code, 2 runs (128 atoms): 84 to 143 s each on 16 vCPUs (AMD EPYC).", "RPBE stresses of the perfect crystal, for its lattice, in the DFT code (2 atoms): 8 s on 16 vCPUs (AMD EPYC).", "RPBE single point, with a search for lower electronic states, in the DFT code (128 atoms): 89 s on 16 vCPUs (Intel Xeon).", "RPBE single point, with a search for lower electronic states, in the DFT code (128 atoms): 27 s on one H200.", "r²SCAN relaxation, 2 runs (228 atoms): 25 to 26 s each on one H100.", "r²SCAN relaxation, 13 runs (228 atoms): 247 to 1,581 s each on 16 vCPUs (AMD EPYC, Intel Xeon).", "r²SCAN single point, with a search for lower electronic states, in the DFT code, 4 runs (228 atoms): 132 to 322 s each on one H100.", "r²SCAN single point, with a search for lower electronic states, in the DFT code, 7 runs (228 atoms): 775 to 4,002 s each on 32 vCPUs (AMD EPYC, Intel Xeon).", "PBEsol single point, with a search for lower electronic states, in the DFT code (228 atoms): 346 s on 32 vCPUs (AMD EPYC).", "PBEsol single point, with a search for lower electronic states, in the DFT code, 4 runs (228 atoms): 33 to 57 s each on one H100.", "RPBE single point, with a search for lower electronic states, in the DFT code (228 atoms): 564 s on 32 vCPUs (Intel Xeon).", "RPBE single point, with a search for lower electronic states, in the DFT code, 4 runs (228 atoms): 39 to 69 s each on one H100."]}